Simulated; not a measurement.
{"formula": "ZrCuSi2", "space_group": "P4/nmm", "property": "plasma frequency and Fermi velocity", "method": {"name": "r²SCAN", "program": "The DFT code and BoltzTraP2 26.3.1", "known_error": "In our tests on 28 metals, its plasma frequencies missed the measured ones by 13% in the median and were mostly too high, most of all in the magnets Fe and FeSn, at 1.7 and 2.6 times the measured."}, "notes": ["BoltzTraP2 interpolated the bands from 1001 irreducible k-points. The sums over the Fermi surface are at 300 K, without spin–orbit coupling. The plasma frequency is Drude's, unscreened. All electrons are taken to have one mean free path λ, which isn't calculated. Correlations that make electrons heavier are left out."], "structure": {"origin_choice": 2, "cell": {"a": 3.686, "c": 9.11}, "sites": [["Zr", "2c", 0.25, 0.25, 0.2652], ["Cu", "2a", 0.75, 0.25, 0], ["Si", "2b", 0.75, 0.25, 0.5], ["Si", "2c", 0.25, 0.25, 0.8342]], "relaxed_in": "r²SCAN", "starting_structure": "a calculated one from the Materials Project"}, "values": {"plasma_frequency_eV": 4.22, "rms_fermi_velocity_1e5_m_per_s": 5.43, "resistivity_times_mean_free_path_1e-16_ohm_m2": 15.9, "lowest_plasma_frequency_eV": 3.38, "highest_plasma_frequency_eV": 4.58, "resistivity_times_mean_free_path_along_best_axis_1e-16_ohm_m2": 13.7, "resistivity_times_mean_free_path_along_worst_axis_1e-16_ohm_m2": 23.4}, "ground_state": {"method": "r²SCAN", "program": "dft", "energy_above_hull_meV_per_atom": 23, "magnetic_order": "none"}, "notes_on_the_results": {"notes": ["The plasma frequency is 4.58 eV in the ab plane and 3.38 along c, with a root mean square of 4.22.", "The resistivity times λ is 13.7 × 10⁻¹⁶ Ω m² in the ab plane and 23.4 along c, with a harmonic mean of 15.9."]}, "run_times": {"this_property": ["r²SCAN single point with band energies, 2 runs (8 atoms, 384 k-points): 8 s (bands at 72 k-points) and 10 s (bands at 165 k-points) on 4 vCPUs (AMD EPYC).", "r²SCAN single point with band energies, 5 runs (8 atoms, 384 k-points): from 5 s (bands at 320 k-points) to 15 s (bands at 1,001 k-points) on 16 vCPUs (AMD EPYC), summing to 43 s.", "BoltzTraP2, band interpolation and Boltzmann transport, 4 runs (8 atoms, 4 bands): from 4 s (72 irreducible k-points) to 9 s (1,001 irreducible k-points) on 4 vCPUs (Intel Xeon), summing to 22 s.", "Together these used 14 vCPU-minutes."]}}